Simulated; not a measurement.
{"material": "amorphous Al₆₅Si₃₅ oxynitride with 25% N", "nominal_atomic_percent": {"Al": 26.12, "N": 14.96, "O": 44.87, "Si": 14.06}, "how_its_cells_were_made": "The learned potential PET-MAD-S 1.6 cooled 6 melts of about 100 atoms (starting temperature 3500 to 4100 K) at 78 to 91 K/ps, with its pressure corrected to DFT's, to 45% of their starting temperature, and then to 300 K in a few ps. VASP, in r²SCAN+rVV10 without spin, then relaxed each glass's atoms and volume at 0 K. Springs kept the hot anions from pairing. So fast a quench leaves more disorder than a real glass has, and the composition may really crystallise or unmix.", "cell": "Number 5 of 6. One cell's values scatter about the glass's.", "atoms_in_the_cell": {"Al": 27, "N": 15, "O": 46, "Si": 14}, "structure": {"method": "A learned potential's quench, last relaxed in r²SCAN+rVV10 by our DFT code.", "cubic_cell_side_angstrom": 10.409, "positions_angstrom": {"Al": [[5.24, 6.04, 3.07], [9.6, 7.54, 2.18], [2.71, 4.82, 3.17], [2.87, 10.38, 4.55], [7.78, 0.67, 4.09], [1.88, 7.61, 3.8], [4.8, 8.75, 10.09], [9.86, 8.52, 4.66], [8.09, 5.9, 4.31], [7.36, 7.99, 6.71], [9.21, 3.54, 5.96], [5.04, 5.77, 8.85], [4.59, 1.48, 3.2], [4.15, 7.79, 6.45], [2.79, 4.48, 8.4], [0.2, 5.23, 8.3], [5.36, 0.06, 5.72], [3.16, 6.59, 0.9], [9.52, 3.26, 2.96], [7.24, 7.56, 10.09], [0.51, 5.5, 5.54], [4.24, 3.71, 0.93], [6.9, 3.54, 2.75], [0.81, 2.03, 7.72], [3.25, 5.39, 5.76], [1.67, 2.04, 2.15], [7.13, 1.54, 7.35]], "N": [[2.84, 6.23, 9.55], [7.23, 6.45, 5.79], [6.76, 5.18, 8.24], [1.88, 5.66, 7.17], [0.26, 7.09, 8.61], [9.23, 4.38, 9.64], [5.32, 1.91, 7.57], [9.4, 4.53, 4.36], [1.19, 3.57, 8.83], [2.78, 8.36, 7.61], [6.9, 2.73, 9.65], [10.34, 2.08, 6.12], [4.67, 6.09, 6.98], [3.87, 10.1, 9.35], [4.36, 4.1, 9.4]], "O": [[1.23, 10.25, 5.1], [3.66, 10.29, 6.25], [2.71, 3.54, 1.93], [3.46, 3.67, 6.64], [3.2, 7.2, 5.07], [2.08, 0.99, 0.79], [2.88, 9.04, 3.35], [5.75, 8.82, 6.45], [9.86, 5.97, 1.46], [7.26, 10.21, 2.67], [7.84, 0.3, 8.29], [10.02, 9.61, 8.9], [0.42, 8.47, 3.0], [7.94, 2.34, 3.59], [9.98, 1.75, 9.18], [8.54, 8.35, 1.01], [4.49, 5.45, 1.49], [6.78, 5.22, 3.26], [9.78, 4.95, 6.82], [5.34, 7.78, 3.03], [8.12, 3.03, 7.31], [9.13, 8.53, 6.48], [8.65, 7.48, 3.7], [1.91, 0.76, 7.92], [5.55, 7.34, 9.46], [4.44, 0.1, 1.68], [7.4, 6.02, 0.46], [0.59, 7.19, 5.06], [6.02, 3.98, 5.86], [7.03, 0.69, 5.7], [6.45, 9.21, 0.27], [4.2, 5.06, 4.11], [1.82, 4.73, 4.65], [5.35, 2.85, 2.29], [2.83, 1.39, 3.43], [3.85, 8.23, 1.1], [4.4, 2.0, 0.05], [4.88, 10.18, 3.96], [4.86, 1.91, 4.97], [2.25, 6.4, 2.46], [8.01, 7.88, 8.49], [8.59, 0.45, 0.47], [0.29, 1.91, 3.42], [8.31, 3.87, 1.7], [0.24, 2.96, 1.21], [9.32, 10.35, 4.48]], "Si": [[5.32, 2.66, 9.15], [9.6, 8.25, 8.1], [9.03, 0.4, 9.33], [0.16, 1.01, 4.86], [7.68, 3.89, 8.75], [8.69, 5.15, 0.73], [6.24, 5.43, 6.64], [4.36, 9.01, 2.61], [4.84, 2.91, 6.25], [7.68, 9.75, 1.22], [3.55, 0.63, 0.3], [0.04, 3.14, 10.02], [1.98, 7.03, 8.27], [2.99, 10.01, 7.86]]}}, "density": {"method": "The volume that VASP's r²SCAN+rVV10 gave after the learned potential's quench.", "known_error": "It was 4% from the measured density (root mean square) in 45 oxide glasses and dense films.", "g_per_cm3": 3.04}, "thermal_conductivity": {"method": "Calculated by the harmonic theory of Allen and Feldman, in r²SCAN+rVV10 without spin, by our plane-wave PAW DFT code. That relaxed the cell's atoms again at its volume, to 0.003 eV/Å, and found its force constants by perturbation theory, at 500 eV and Γ. They were interpolated to 4×4×4 wavevectors, with the long-ranged forces of the Born charges. A mode's diffusivity sums its couplings to the others by the heat flux, and we gave that sum's delta function a Gaussian's standard deviation of 1.6 meV, which is four spacings of the lower half of the modes. The modes have Bose–Einstein statistics, and the structure is frozen at every temperature. Anharmonicity, the long free paths of sound waves, any electrons' heat and a film's interfaces are left out.", "known_error": "It usually reads low, and it failed its check on films. For about 55 bulk oxide glasses at room temperature, it gave a median 0.8 of the measured value, and 0.65 to 1.1 for eight in ten. About a quarter of those were measured as diffusivities, which we multiplied by our own heat capacities. For 19 oxide and nitride films the median was 0.8 too, but that range was 0.5 to 1.6, and it predicted the changes between one laboratory's films no better than assuming none. In–Zn and In–Ga–Zn oxides read 0.45 to 0.75, and no oxide of Hf or Zr could be checked. Other temperatures are nearly unchecked, and the cold values can be much lower still, as Si₃N₄'s was at 100 K.", "cautions": ["Some of these results are doubtful; see the notes after them."], "at_300_k_w_per_m_k": 1.4, "along_x_y_and_z_at_300_k_w_per_m_k": [1.36, 1.51, 1.34], "by_temperature_w_per_m_k": {"100 K": 0.53, "150 K": 0.844, "200 K": 1.09, "250 K": 1.27, "300 K": 1.4, "400 K": 1.58, "500 K": 1.68, "600 K": 1.74}, "notes_on_the_results": {"cautions": ["In this cell, halving or doubling the Gaussian changes the value at 100 K by 14%."]}}, "dielectric_response": {"method": "Perturbation theory in r²SCAN+rVV10 by our DFT code, on a shifted 2×2×2 mesh, with the ions' part from the harmonic modes at Γ. One soft mode can dominate that part in a cell.", "known_error": "These weren't themselves checked against measurements. In 356 oxide cells both constants were a median 2% above those of a method in VASP, whose static constant erred by about 25% against measured oxides. That one was 1.6 to 1.8 times too high for five of nine films with much La or Zr, and only 0.4 to 0.6 of the four highest measured constants, those of Nb₂O₅, SrTa₂O₆, LaLuO₃ and a bismuth borate.", "electronic_dielectric_constant": 3.06, "static_dielectric_constant": 8.55, "mean_born_charges_e": {"Al": 2.79, "N": -2.2, "O": -1.88, "Si": 3.15}}, "run_times": ["r²SCAN+rVV10 relaxation, perturbation theory with a field and Allen–Feldman sums in our DFT code (102 atoms): 380 s on 16 vCPUs (AMD EPYC)."]}